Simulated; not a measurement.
{"formula": "PtSn", "space_group": "P6_3/mmc", "property": "relaxed structure and ground state", "method": {"name": "optB88-vdW", "program": "VASP 6.6.1", "in_general": "The crystal is relaxed with density functional theory in VASP, a plane-wave PAW code, using optB88-vdW, a nonlocal van der Waals functional, with spin. DFT starts from a learned potential's guess (PET-MAD or PET-OMat) where that lies near the starting structure, and from the starting structure too where the guess goes far. A few collinear magnetic orders are tried wherever a moment survives, and the relaxation keeps the starting symmetry unless such an order lowers it. All this is at 0 K, for perfectly ordered crystals, without zero-point energy, spin–orbit coupling or a Hubbard U. VASP gives the energies, forces and stresses, and our own optimiser moves the atoms and the cell, with the stress corrected for the finite cutoff."}, "structure": {"cell": {"a": 4.181, "c": 5.526}, "sites": [["Pt", "2a", 0, 0, 0], ["Sn", "2c", "1/3", "2/3", 0.25]], "relaxed_in": "optB88-vdW", "starting_structure": "a measured one from the Crystallography Open Database", "before_relaxation": {"space_group": "P6_3/mmc", "cell": {"a": 4.108, "c": 5.45}, "sites": [["Pt", "2a", 0, 0, 0], ["Sn", "2c", "1/3", "2/3", 0.25]]}}, "values": {"volume_Å3_per_atom": 20.91, "density_g_per_cm3": 12.46, "formation_energy_eV_per_atom": -0.56, "band_gap_eV": 0.0, "magnetic_order": "none"}, "measured": ["Measured at an unlisted temperature: a = 4.108 Å and c = 5.450 Å (Durussel et al., Journal of Alloys and Compounds 215, 175, 1994; COD 1539840). The relaxed volume is 5.0% larger."], "notes_on_the_results": {"notes": ["Relaxed PtSn: space group P6_3/mmc, 4 atoms in the primitive cell, 20.91 Å³ per atom, 12.46 g/cm³", "Neighbours: Pt has 2 Pt at 2.76 Å and 6 Sn at 2.78 Å. Sn has 6 Pt at 2.78 Å. The shortest Sn–Sn distance is 3.67 Å.", "Formation energy: −0.560 eV per atom, from fcc Pt (space group Fm-3m) and grey Sn (space group Fd-3m).", "Magnetism: no moments. No lower state came from starting with parallel spins.", "Band gap (optB88-vdW): none, so it is a metal. The density of states at the Fermi level, averaged over about 0.1 eV, is 0.39 per eV per atom."]}, "run_times": {"this_calculation": ["VASP, optB88-vdW single point, 3 runs (4 atoms, light settings): from 23 s (384 k-points) to 30 s (384 k-points, spin-polarised) on 16 vCPUs (AMD EPYC), summing to 78 s.", "The learned potential PET-OMat, finite-difference Hessian to precondition DFT's relaxation, 2 runs (4 atoms): 6 to 11 s each on 4 vCPUs (AMD EPYC).", "VASP, optB88-vdW relaxation, 2 runs (4 atoms): 68 s (294 k-points, 3 steps) and 3.2 min (1,690 k-points, 4 steps) on 16 vCPUs (AMD EPYC).", "VASP, optB88-vdW single point with band energies (4 atoms, 700 k-points, bands at 146 k-points): 63 s on 16 vCPUs (AMD EPYC).", "Together these used 1.8 vCPU-hours."]}}